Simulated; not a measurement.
{"step": "CO* → C* + O*", "covered_by": "AlCl*, 6 in the cell, or 6.6 a nm²", "face": "CoAl(110)", "about": "Part of a network of reactions for the thermal atomic layer deposition of CoAl on itself. The slab was cut from the crystal at rev-vdW-DF2's lattice (a = 2.839 Å), and is 6.2 Å thick, with its lowest 50% of atoms held and Al and Co outermost. It's the face that NiAl and RhAl have lowest in rev-vdW-DF2, and its surface energy is 5% above that of CoAl's own lowest, (210), at the middle of the film's range of chemical potentials. In rev-vdW-DF2's tests of this slab with Cl, CO and an adatom, a finer k-mesh than the energies' moved an energy of adsorption by up to 0.02 eV (0.8%), a wider cell (where the site was the same) by 0.006 eV (0.3%), and more held layers by 0.04 eV (1.9%), where the percentages are of those energies' mean size. The clean slab has no moment in rev-vdW-DF2, but r²SCAN+rVV10 has a magnetic state that is 41 meV an atom lower, which isn't used.", "method": "Plane-wave PAW DFT in our DFT code. rev-vdW-DF2 made the structures and vibrations, from starts that learned potentials proposed, and r²SCAN+rVV10, optB88-vdW and RPBE are single points on those structures. optB88-vdW is close kin to rev-vdW-DF2, so their agreement shows little. RPBE has no dispersion, so it binds large fragments too weakly, to the slab and to each other. A star marks what is adsorbed. Energies are electronic, with no zero-point energy unless they say so. PET-MAD ran with D3 dispersion. The slab is Al32Co32, with its lowest 32 atoms held, in a cell of 0.91 nm² by 22.5 Å, with a dipole correction. Its k-mesh is 2×2 shifted for structures and 3×3 shifted for energies, which are extrapolated from a Gaussian smearing of 0.2 eV. Each energy had a search for lower electronic states. rev-vdW-DF2's also tested for a magnet, and the other methods have spin only where it found one. In a bond or a structure the slab's atoms are marked (s) and the layer's (l), and z is from the slab's highest atom under the layer alone. Atoms count as bonded within 1.22 times the sum of their covalent radii plus 0.1 Å, and hollows of different stacking aren't told apart. Wavenumbers are with the slab held still, so by the reduced mass the stretch of a bond to one of its atoms is too low, by up to about half where that atom is much the lighter. The layer is held still too, so the stretch of a heavy atom's bond to one of its light atoms can be several times too low. The layer's copies are spectators, and whatever the equation names is added to them. Every structure has that same count, which stay whole on the slab but are arranged anew, and its energy is taken against the layer alone, as its own search arranged it, which needn't be the lowest way. What is added can squeeze the spectators into the rest of a small cell, which can cost more than on a wide face at this coverage. Only a metal atom that is added, bare or in a complex, may bond to spectators, and not if one of its ligands is their like. Any other bond to one counts as another species, and so as another step. Whether such a layer would form, or last at a process's temperature, isn't tested here. Each reactant and product is at its lowest found, in a cell of its own with the whole layer.", "the_layer_alone_in_rev-vdW-DF2": {"copies_by_their_bonds": {"Al to 2 Al and 2 Co": 6}, "contacts_of_bonding_length_between_copies": {"Al–Cl": 6, "Al–Al": 4}}, "search": "The learned potential PET-MAD began 18 scans and 40 guesses with the bonds half made, tried tops in 64 further arrangements of the spectators, and refined the lowest. DFT tried 2 of its lowest paths, and a lower one may exist. Moves between sites, of the spectators too, are taken to be faster than the step.", "known_errors": ["Against 15 barriers of small molecules on Ru, Rh, Ir and NiAl, derived from measurements (three are those of functionals that match molecular beams, one of them RPBE), the mean absolute error was 0.41 eV (46% of the mean size) in rev-vdW-DF2, 0.50 (55%) in r²SCAN+rVV10, 0.35 (39%) in optB88-vdW and 0.16 (18%) in RPBE. On average rev-vdW-DF2 put the 7 from the gas 0.56 eV (77%) too low, the 5 splittings on the surface 0.29 eV (31%) too low and the 3 recombinations 0.28 eV (22%) too high. In rev-vdW-DF2, 29 differences between them of over 0.2 eV (0.87 on average) were 58% off, and 86% had the right sign. So rev-vdW-DF2 missed our pass mark (0.2 eV and 25%, with differences under 50% off and 85% right in sign). RPBE met it. Trends between faces are barely tested. No measured case had a halogen, a precursor or a large ligand, or was on Mo or a silicide.", "That check is of clean faces. Among spectators only two values were checked, water's binding among O on Ru and CO's barrier to burning among O on Rh (with 0.44 of a layer, against the measured 0.5), and the mean absolute error was 0.18 eV (20% of the mean size) in rev-vdW-DF2, 0.33 (37%) in r²SCAN+rVV10, 0.18 (21%) in optB88-vdW and 0.27 (30%) in RPBE. These are too few for a pass.", "A lower arrangement may exist. A fragment that is no step's reactant has seldom had such a start.", "Of 161 random states and tops on covered faces, a search twice as long from another seed found one lower by over 0.1 eV for 29 (18%), by 1.12 eV at most, and only a higher one for 25. It found one for 1 of the 2 that had none.", "In 14 random cases with no spin in the narrower cells, VASP's r²SCAN+rVV10 gave the saddles' heights over their two ends within 0.008 eV of this program's on average (1.0% of their mean size), and 0.04 eV at worst."], "outcome": "The top is a saddle that was converged on DFT's forces, with a negative curvature along its mode. DFT relaxations from its two sides gave the structures before and after it. Those could stop at 0.05 eV/Å, so either may be a shelf and no true minimum.", "top_above_the_reactants_eV": {"covered": {"rev-vdW-DF2": 2.11, "r²SCAN+rVV10": 2.11, "optB88-vdW": 2.13, "RPBE": 2.54, "range": "0.43 eV, 19% of their mean size (0.02 eV without RPBE)"}, "clean": {"rev-vdW-DF2": 1.95, "r²SCAN+rVV10": 2.02, "optB88-vdW": 1.94, "RPBE": 2.34}}, "top_above_the_free_molecule_eV": {"covered": {"rev-vdW-DF2": -0.07, "r²SCAN+rVV10": -0.32, "optB88-vdW": -0.01, "RPBE": 0.91, "range": "1.23 eV, 376% of their mean size (0.31 eV without RPBE)", "signs": "differ, but only by RPBE's"}, "clean": {"rev-vdW-DF2": -0.35, "r²SCAN+rVV10": -0.5, "optB88-vdW": -0.29, "RPBE": 0.44}}, "top_above_the_products_eV": {"covered": {"rev-vdW-DF2": 1.57, "r²SCAN+rVV10": 1.67, "optB88-vdW": 1.64, "RPBE": 1.52, "range": "0.15 eV, 9% of their mean size (0.10 eV without RPBE)"}, "clean": {"rev-vdW-DF2": 1.7, "r²SCAN+rVV10": 1.91, "optB88-vdW": 1.76, "RPBE": 1.52}}, "reaction_energy_eV": {"covered": {"rev-vdW-DF2": 0.54, "r²SCAN+rVV10": 0.44, "optB88-vdW": 0.5, "RPBE": 1.03, "range": "0.59 eV, 94% of their mean size (0.10 eV without RPBE)", "signs": "agree"}, "clean": {"rev-vdW-DF2": 0.25, "r²SCAN+rVV10": 0.12, "optB88-vdW": 0.19, "RPBE": 0.82}}, "rise_of_the_top_from_the_clean_face_eV": {"rev-vdW-DF2": 0.28, "r²SCAN+rVV10": 0.19, "optB88-vdW": 0.28, "RPBE": 0.47, "range": "0.28 eV, 92% of their mean size (0.09 eV without RPBE)", "signs": "agree"}, "rates": {"about": "By transition-state theory, at kT/h over the highest in free energy of the top and the two sides, with no tunnelling, diffusion or count of equivalent paths. Where two fragments meet, a constant is per site, and is to be multiplied by both coverages. The adsorbate's atoms vibrate harmonically on a rigid slab, with imaginary modes and those under 50 cm⁻¹ raised to that, which understates the entropy of what is loosely bound. They leave out the layer's own vibrations and the entropy of its arrangements.", "°C": [200, 300, 400], "forward": {"rev-vdW-DF2_zero_point_change_to_the_top_eV": -0.06, "rev-vdW-DF2_prefactor_over_the_top_at_300_°C_per_s": "7.6e+11", "log10_rate_constant_per_s": {"rev-vdW-DF2": [-10.0, -6.2, -3.5], "r²SCAN+rVV10": [-10.0, -6.1, -3.5], "optB88-vdW": [-10.2, -6.4, -3.7], "RPBE": [-14.6, -10.0, -6.7], "range": [4.6, 3.9, 3.2], "range_without_RPBE": [0.2, 0.3, 0.2]}}, "backward": {"rev-vdW-DF2_zero_point_change_to_the_top_eV": -0.04, "rev-vdW-DF2_prefactor_over_the_top_at_300_°C_per_s": "9.5e+12", "log10_rate_constant_per_s": {"rev-vdW-DF2": [-3.4, -0.5, 1.6], "r²SCAN+rVV10": [-4.4, -1.3, 0.8], "optB88-vdW": [-4.1, -1.0, 1.1], "RPBE": [-2.8, 0.0, 2.0], "range": [1.6, 1.3, 1.2], "range_without_RPBE": [1.0, 0.8, 0.8]}}, "from_the_gas": {"about": "Of an ideal gas that is trapped at every collision, and then either leaves or takes this step, on 15 sites a nm². It assumes a free way to where the path begins, which may be a ready hole in the layer, so the real chance may be orders of magnitude lower.", "collisions_per_site_and_s_at_10_Pa": [15000.0, 14000.0, 13000.0], "log10_chance_per_collision_if_the_way_in_is_free": {"rev-vdW-DF2": [-3.6, -3.6, -3.6], "r²SCAN+rVV10": [-1.0, -1.5, -1.8], "optB88-vdW": [-4.3, -4.2, -4.1], "RPBE": [-14.0, -12.3, -11.0], "range": [13.0, 10.8, 9.2], "range_without_RPBE": [3.3, 2.7, 2.3]}}}, "in_rev-vdW-DF2": {"apart": {"CO*": "C to 1 Co", "C*": "C to 3 Al and 2 Co", "O*": "O to 2 Al and 1 Co"}, "along_the_path": {"before": {"eV_against_the_top_on_the_structures_mesh": -1.85, "parting_C1–O2_Å": 1.2, "bonded": "C to 2 Al and 2 Co"}, "top": {"eV_against_the_top_on_the_structures_mesh": 0.0, "parting_C1–O2_Å": 1.78, "bonded": "C to 3 Al and 2 Co; O to 2 Al and 1 Co"}, "after": {"eV_against_the_top_on_the_structures_mesh": -0.86, "parting_C1–O2_Å": 2.5, "bonded": "C to 3 Al and 2 Co; O to 2 Al and 1 Co"}}, "at_the_top": {"bonds_to_the_slab_Å": {"C1–Co(s)": [1.74, 1.76], "C1–Al(s)": [2.06, 2.18, 2.54], "O2–Al(s)": [1.85, 2.24], "O2–Co(s)": [2.01]}, "bader_charge_e": -2.21, "bader_charges_e": {"C1": -1.03, "O2": -1.18}, "work_function_eV": {"the_layer_alone": 4.66, "with_it": 4.63}, "wavenumbers_cm-1": "429i 361 371 457 505 817", "to_the_nearest_spectators_Å": ["C1–Al(l) 3.26", "O2–Al(l) 3.37", "O2–Al(l) 3.63"], "structure_Å": "C1 0.00 0.00 0.44; O2 0.41 -1.57 1.19; Al(s) 0.05 -0.04 -2.10; Al(s) -1.62 1.15 -0.11; Al(s) 1.75 -1.20 -0.03; Co(s) 1.03 1.30 -0.10; Co(s) -1.03 -1.29 -0.18; Al(s) 0.03 -3.44 0.03; Al(l) 1.79 2.35 1.81; Al(l) 3.57 -2.51 1.87; Al(l) 1.94 -4.79 1.87"}}, "doubts": ["The barrier to getting through the layer from the gas has no estimate here, and may be what limits this step."], "run_times": ["a search for a fragment's layers with the learned potential PET-MAD (84 atoms): 1,362 s on 16 vCPUs (AMD EPYC).", "anneals by molecular dynamics, and relaxations with a learned potential, and not DFT (76 atoms): 79 s on one shared H100.", "relaxations with a learned potential, and not DFT (76 atoms): 1 s on one shared H100.", "rev-vdW-DF2 relaxation of a slab in our DFT code, 5 runs (76 atoms): 34 to 103 s each on 16 vCPUs (AMD EPYC, Intel Xeon).", "rev-vdW-DF2 single point on a slab in our DFT code, with a search for lower electronic states, 3 runs (76 to 78 atoms): 43 to 734 s each on 16 vCPUs (AMD EPYC, Intel Xeon).", "a search for a fragment's poses with the learned potential PET-MAD (66 atoms): 121 s on 16 vCPUs (AMD EPYC).", "a search for a step's saddles with the learned potential PET-MAD, 2 runs (66 to 78 atoms): 721 to 911 s each on 16 vCPUs (AMD EPYC, Intel Xeon).", "a search for a fragment's poses among spectators with the learned potential PET-MAD (78 atoms): 299 s on 16 vCPUs (AMD EPYC).", "rev-vdW-DF2 search for a saddle and its ends in our DFT code, with the learned potential PET-MAD choosing the steps (78 atoms): 1,438 s on 16 vCPUs (Intel Xeon).", "r²SCAN+rVV10 single point on a slab in our DFT code, with a search for lower electronic states, 2 runs (76 to 78 atoms): 124 to 217 s each on 16 vCPUs (AMD EPYC, Intel Xeon).", "optB88-vdW single point on a slab in our DFT code, with a search for lower electronic states, 2 runs (76 to 78 atoms): 32 to 55 s each on 16 vCPUs (AMD EPYC).", "RPBE single point on a slab in our DFT code, with a search for lower electronic states, 2 runs (76 to 78 atoms): 37 to 39 s each on 16 vCPUs (AMD EPYC, Intel Xeon).", "rev-vdW-DF2 force constants of an adsorbate by finite differences in our DFT code (78 atoms): 238 s on 16 vCPUs (Intel Xeon)."]}